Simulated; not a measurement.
{"formula": "NaMgH3", "space_group": "Pnma", "property": "spin–orbit splittings at the band edges", "method": {"name": "r²SCAN with spin–orbit coupling", "program": "dft", "known_error": "In our tests on 11 semiconductors with no atom heavier than tellurium, r²SCAN's split-off energies were typically 5% under the measured ones (in Carrier and Wei, arXiv:cond-mat/0403409), while its gaps are usually too narrow, and its spin splittings have had only one test against measurement (Sakano et al., arXiv:1205.3005)."}, "notes": ["The bands, and so the gap, were made self-consistent with spin–orbit coupling, with no atom moved.", "The crystal has an inversion, which with time reversal keeps every level twofold, so no band's spins are split.", "The remaining notes are on the crystal's structure and ground state.", "The gap in r²SCAN is typically 20 to 30% too narrow, by our tests."], "values": {"r²SCAN_gap_without_the_coupling_eV": 4.14, "r²SCAN_gap_with_the_coupling_eV": 4.14, "valence_top_at": "Γ", "conduction_bottom_at": "Γ", "valence_spin_splitting_meV": 0, "valence_spin_splitting_coefficient_α_eV_Å": 0, "conduction_spin_splitting_meV": 0, "conduction_spin_splitting_coefficient_α_eV_Å": 0}, "structure": {"cell": {"a": 5.415, "b": 7.604, "c": 5.333}, "sites": [["Na", "4c", 0.0317, 0.25, 0.5061], ["Mg", "4a", 0, 0, 0], ["H", "4c", -0.0245, 0.25, 0.08], ["H", "8d", 0.2075, 0.5418, 0.2938]], "relaxed_in": "r²SCAN", "starting_structure": "a measured one from the Crystallography Open Database"}, "ground_state": {"method": "r²SCAN", "program": "dft", "energy_above_hull_meV_per_atom": 0, "magnetic_order": "none"}, "notes_on_the_results": {"notes": ["Without the coupling, neither edge is a threefold level that lies clear of the other bands, so no split-off energy is given."]}, "run_times": {"this_property": ["r²SCAN+SOC single point with band energies (20 atoms, 36 k-points, with a search for the band edges over many further k-points): 8 s on 16 vCPUs (AMD EPYC)."]}}